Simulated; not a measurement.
{"formula": "Nb6MoZn", "space_group": "I4/mmm", "property": "orbital make-up of the electronic states", "method": {"name": "r²SCAN, with Löwdin's projections of the states", "program": "our DFT code", "known_error": "In our tests on 61 crystals, our DFT code and VASP agreed within 0.05 eV on a centre and 1 point on a share nine times in ten, but another choice of orbitals often changes a share by 10 to 60% of itself, and typically moves a centre by 0.1 eV, or by 0.3 for an early metal's d and 0.7 for a metal's p."}, "notes": ["Our DFT code projects the states on free atoms' orbitals, made orthogonal by Löwdin's method, and our own script averages over energy, so counts and shares are approximate.", "A shell's centre is the mean energy of the middle 80% of its filled states, over all its element's atoms, and its marks are the means around their 10% and 90% points. Its count includes its share of the bonds, so a formally empty shell has one too.", "In our tests against measurement (in arXiv:1505.05245 and arXiv:2007.11150), r²SCAN put the d states of Zn and Cd 1.6 to 3.2 eV too high.", "Energies are from the Fermi level, and states are counted down to −17 eV. A shell may have gaps between its marks, so its centre is a mean and needn't be a level. Weight in a distant band can pull a mark far out, and the centre too.", "Densities of states are of both spins, and are converged to about 5%, except beside narrow peaks and in dips. Those at the Fermi level are averaged over about 0.1 eV, so beside a steep edge they take in its tail.", "The rest of the states lies in shells that aren't named, such as most elements' outer s, or in no orbital, as between the atoms. Most metals' empty p shells aren't projected on, so their neighbours' counts and shares take in part of that weight."], "structure": {"cell": {"a": 4.622, "c": 12.956}, "sites": [["Nb", "4e", 0, 0, 0.2494], ["Nb", "8g", 0, 0.5, 0.1233], ["Mo", "2a", 0, 0, 0], ["Zn", "2b", 0, 0, 0.5]], "relaxed_in": "r²SCAN", "starting_structure": "a calculated one from the Alexandria database"}, "values": {"filled_shells": {"Nb 4d": {"electrons_per_atom": 4.3, "centre_eV": -1.89, "lower_mark_eV": -3.6, "upper_mark_eV": -0.4}, "Mo 4d": {"electrons_per_atom": 5.4, "centre_eV": -1.96, "lower_mark_eV": -3.5, "upper_mark_eV": -0.6}, "Zn 3d": {"electrons_per_atom": 9.9, "centre_eV": -7.24, "lower_mark_eV": -7.3, "upper_mark_eV": -7.2}}, "states_at_the_fermi_level_per_eV_per_atom": 1.1, "mean_states_per_eV_per_atom_in_ranges_from_the_fermi_level": {"−1.5 to 0 eV": 1.15, "−0.3 to 0 eV": 1.06, "0 to 0.3 eV": 1.02, "0 to 1.5 eV": 0.74}, "shares_at_the_fermi_level_percent": {"Nb 4d": 78, "Mo 4d": 7, "Zn 3d": 1, "the rest": 15}, "states_at_the_fermi_level_per_eV_per_atom_of_its_element": {"Nb 4d": 1.14, "Mo 4d": 0.65, "Zn 3d": 0.046}}, "ground_state": {"method": "r²SCAN", "program": "our DFT code", "energy_above_hull_meV_per_atom": 98, "magnetic_order": "none"}, "notes_on_the_results": {"notes": ["Within 1.5 eV of the Fermi level the density of states, per eV and atom and averaged over about 0.1 eV, is highest (1.57) at the lower end of that range. Within 1.5 eV of the Fermi level it is lowest (0.44) at +0.60 eV."]}, "run_times": {"this_property": ["Our DFT code, r²SCAN single point with density of states (8 atoms, 8×8×8 k-mesh, 15×15×15 k-mesh for the density of states): 27 s on 16 vCPUs (Intel Xeon)."]}}